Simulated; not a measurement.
{"formula": "InAl3Sb4", "space_group": "P-43m", "property": "point defect", "of": {"defect": "In vacancy"}, "method": {"name": "r²SCAN+rVV10 supercell at one k-point, searched from several starting structures in PBEsol, corrected for its size, and set against HSE06's band edges", "program": "VASP 6.6.1, with our DFT code for the band edges and the permittivity, and pydefect 0.10.1 for the correction", "known_error": "This sort of defect wasn't checked systematically, but donors' levels deeper than 0.1 eV were 0.4 eV from measured ones on average, and anion vacancies' 0.6 eV; formation energies were 0.5 eV off for Schottky and Frenkel pairs, nearly all in halides, and a like calculation of neutral oxygen vacancies was 0.8 eV off."}, "notes": ["At a charge of −1 or above, the vacancy's holes can bond the anions around it in many ways. So further starting structures brought those anions together, or moved one towards the empty site. The most promising new structures, if any, were also relaxed in r²SCAN+rVV10, and count where it finds them clearly lower. A still lower one isn't ruled out.", "The remaining notes are on the crystal's structure and ground state.", "Without spin–orbit coupling, a narrow gap in r²SCAN+rVV10 of a compound of Sb, Te, Hg or Tl can be too wide as well as too narrow.", "With spin–orbit coupling a gap in r²SCAN+rVV10 is usually too narrow, so it needn't be nearer the real one than the gap without."], "caution": "Some of these results are doubtful; see the notes after them.", "values": {"host_band_gap_eV": 1.51, "stable_charges": null, "transition_levels": [{"charges": "+3/+1", "above_valence_band_eV": null, "below_conduction_band_eV": null}, {"charges": "+1/0", "above_valence_band_eV": null, "below_conduction_band_eV": null}, {"charges": "0/-1", "above_valence_band_eV": null, "below_conduction_band_eV": null}, {"charges": "-1/-2", "above_valence_band_eV": 0.63, "below_conduction_band_eV": 0.87}, {"charges": "-2/-3", "above_valence_band_eV": 0.89, "below_conduction_band_eV": 0.62}], "formation_energy_with_fermi_level_at_valence_band_top_eV": {"+3": null, "+2": null, "+1": null, "0": 2.77, "-1": 3.07, "-2": 3.7, "-3": 4.59}, "formation_energy_with_fermi_level_in_mid_gap_eV": 2.2, "growth_for_these_energies": {"favours_the_defect": "most", "chemical_potentials_from_elements_at_0_K_eV": {"In": -0.41}, "in_equilibrium_with": ["the phases into which the crystal would decompose, in its place", "elemental Sb", "solid AlSb from the Materials Project", "solid InAlSb₂ from Alexandria"]}, "opposite_growth": {"chemical_potentials_from_elements_at_0_K_eV": {"In": 0.0}, "in_equilibrium_with": ["the phases into which the crystal would decompose, in its place", "elemental In"], "adds_to_formation_energy_eV": 0.41}, "unpaired_electrons": {"+3": null, "+1": null, "0": 3, "-1": null, "-2": 1, "-3": 0}}, "structure": {"cell": {"a": 6.245}, "sites": [["In", "1a", 0, 0, 0], ["Al", "3c", 0, 0.5, 0.5], ["Sb", "4e", 0.2582, 0.2582, 0.2582]], "relaxed_in": "r²SCAN+rVV10", "starting_structure": "an ordered model of a disordered alloy, made by putting other elements into a structure from the Materials Project or the Crystallography Open Database and relaxing it with the learned potential PET-OMat"}, "ground_state": {"method": "r²SCAN+rVV10", "program": "our DFT code", "energy_above_hull_meV_per_atom": 6, "magnetic_order": "none"}, "notes_on_the_results": {"notes": ["Charges from +3 to −3 were calculated, in a supercell of 48 atoms whose images lie 10.8 Å apart. There, at one mean-value k-point, away from Γ, VASP relaxed about 32 defect structures with PBEsol, and then, with r²SCAN+rVV10, the best at each charge that the defect held. A relaxation stops, often at its first step in the second functional, once it is predicted to gain under 4 meV more in the first or 8 meV in the second, and that gain is counted. One that runs out of steps may have up to 50 meV left. The size correction (after Kumagai and Oba) uses a static permittivity of 12.5.", "Aligned by the mean electrostatic potential, HSE06's valence-band top lies 0.18 eV below r²SCAN+rVV10's, and its conduction-band bottom 0.16 eV above r²SCAN+rVV10's, whose gap is 1.17 eV with the supercell's settings. These values leave out spin–orbit coupling, which narrows the ground state's gap by 0.21 eV. Unless it is said below, a deep level stays put while those edges move, so its depth changes by that edge's shift.", "At a charge of −3, its 4 nearest Sb (at first 2.79 Å away) move about 0.4 Å inwards. At a charge of −2, with one unpaired electron and 66% of the atoms' spin on four Sb, its 4 nearest Sb (at first 2.79 Å away) move about 0.35 Å inwards. At a charge of −1, with two unpaired electrons and 68% of the atoms' spin on four Sb, its 4 nearest Sb (at first 2.79 Å away) move about 0.3 Å inwards. At a charge of 0, with three unpaired electrons and 68% of the atoms' spin on four Sb, its 4 nearest Sb (at first 2.79 Å away) move about 0.25 Å inwards. At a charge of +3, one Sb atom nearby moves 2.3 Å, into the empty site, and then has 3 Sb at 2.87 Å.", "At a charge of +1 it or the atoms near it can rearrange, but the best such structure that was found misses being stable by 0.19 eV where it comes nearest: one Sb atom nearby moves 2.4 Å, into the empty site, and then has 3 Sb at 2.87 Å.", "These energies put the crystal 6 meV per atom above its competing phases of other formulas, which is within the functional's error, so it is taken as level with them, which narrows the chemical potentials' range or fixes them.", "Where this defect's charge is +3 or +2, an atom has left its site, or a carrier lies some way off, so the defect has no clear centre. The size correction's point charge is then put at whichever of several places, among the defect's parts, makes the correction largest. One point charge describes so extended a defect only roughly, so those energies and their levels are less sure.", "The closed shell at a charge of +1 came out unstable beside a stable open one, from whose structure it wasn't started. So a lower form or spin of it may have been missed, and its energy and levels aren't settled.", "The size correction reaches 1.8 eV, so the energy at a charge of −3 is less sure. Each charge's spin was chosen at a k-point that splits degenerate levels, and in PBEsol unless another came close there, so a higher one may be the true one. At a charge of +3 it has in effect become Sb on In's site beside a vacancy of Sb. No barrier to that change was calculated, so a plain vacancy may persist, with other levels. Only the nearest neighbours are listed, so longer bonds may be left out.", "Separate calculations, on this crystal or similar ones, suggest that, at a charge of +3, +2, +1 or −1, the vacancy may have a lower structure than this search found. So the values that this is estimated to change most aren't given, and others may be off by some tenths of an eV. The other values and notes are for the structures that were found, which may persist behind a barrier that wasn't calculated."]}, "run_times": {"this_property": ["Our DFT code, r²SCAN single point, 2 runs (8 atoms): 6 s (54 k-points) and 9 s (256 k-points) on 4 vCPUs (AMD EPYC).", "Our DFT code, r²SCAN single point with band energies, 3 runs (8 atoms): from 7 s (54 k-points, bands at 19 k-points) to 7 s (5×5×5 k-mesh, bands at 4 k-points) on 4 vCPUs (AMD EPYC), summing to 21 s.", "Our DFT code, HSE06 single point (8 atoms, 54 k-points): 21 s on 16 vCPUs (AMD EPYC).", "Our DFT code, r²SCAN DFPT Γ-point phonons, permittivity and Born charges with their ground state (8 atoms, 5×5×5 k-mesh, 7×7×7 k-mesh for the density and further k-points of its own for the field's response): 38 s on 16 vCPUs (AMD EPYC).", "pydefect, finite-size charge corrections, 36 runs: 2 to 5 s each on 4 vCPUs, summing to 92 s.", "Its runs, timed or not, include those on the perfect crystal, and any on an element, but not those behind its hull of competing phases."]}}